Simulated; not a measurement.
{"formula": "Ca4ZrTi3Ge4O20", "space_group": "P-1", "property": "relaxed structure and formation energy", "method": {"name": "r²SCAN", "program": "dft", "known_error": "On oxides and halides in our tests, it missed measured formation enthalpies by 0.07 eV per atom and volumes by 1% on average. Its competing phases and elements may have used one too. Put on one zero, their energies agreed within 0.13 meV per atom in nine of ten, but about one magnetic run in fifty ended in another state."}, "notes": ["The hull is built from a list of measured and predicted phases of these elements, in the same method. Most of those were relaxed by a learned potential and then loosely by DFT, which in a few left the potential's cell as it was.", "In our tests the cohesive energies of 22 transition metals missed by 0.4 eV per atom on average, and a compound carries its elements' errors in proportion.", "A label such as Ca1 counts that element's sites, in the structure's order.", "Our list of phases has no other structure of this formula, so none was compared.", "The relaxed crystal is itself among the listed phases, one from the Materials Project.", "In a wide-gap oxide of Ti, V, Nb, Ta, Mo or W, the gap in r²SCAN is typically 0 to 15% below the measured edge of absorption, by our tests."], "caution": "Some of these results are doubtful; see the notes after them.", "structure": {"cell": {"a": 6.667, "b": 8.081, "c": 7.926, "alpha": 68.1, "beta": 85.53, "gamma": 87.7}, "sites": [["Ca", "2i", 0.1543, 0.1894, 0.526], ["Ca", "2i", 0.3625, 0.3132, 0.9561], ["Zr", "1a", 0, 0, 0], ["Ti", "1h", 0.5, 0.5, 0.5], ["Ti", "2i", 0.25, 0.7503, 0.7436], ["Ge", "2i", 0.1278, 0.5531, 0.1946], ["Ge", "2i", 0.3805, 0.9413, 0.3081], ["O", "2i", 0.0275, 0.3483, 0.2132], ["O", "2i", 0.0458, 0.2726, 0.8349], ["O", "2i", 0.147, 0.946, 0.7917], ["O", "2i", 0.1876, 0.8885, 0.4837], ["O", "2i", 0.2376, 0.4981, 0.402], ["O", "2i", 0.2815, 1.0048, 0.0956], ["O", "2i", 0.3087, 0.605, 0.0084], ["O", "2i", 0.366, 0.5581, 0.6897], ["O", "2i", 0.4543, 0.2402, 0.6623], ["O", "2i", 0.4718, 0.1461, 0.3019]], "relaxed_in": "r²SCAN", "before_relaxation": {"source": "a calculated one from the Materials Project", "space_group": "P-1", "cell": {"a": 6.833, "b": 8.072, "c": 8.081, "alpha": 68.06, "beta": 86.77, "gamma": 87.05}, "sites": [["Ca", "2i", 0.1271, 0.1996, 0.5443], ["Ca", "2i", 0.3808, 0.3045, 0.9473], ["Zr", "1a", 0, 0, 0], ["Ti", "1h", 0.5, 0.5, 0.5], ["Ti", "2i", 0.2518, 0.7494, 0.746], ["Ge", "2i", 0.1258, 0.551, 0.196], ["Ge", "2i", 0.383, 0.9438, 0.3084], ["O", "2i", 0.0171, 0.3441, 0.2376], ["O", "2i", 0.0529, 0.2739, 0.8363], ["O", "2i", 0.1338, 0.9427, 0.7936], ["O", "2i", 0.2032, 0.9041, 0.4846], ["O", "2i", 0.2355, 0.5127, 0.4013], ["O", "2i", 0.2815, 0.9874, 0.0989], ["O", "2i", 0.2981, 0.5925, 0.0121], ["O", "2i", 0.376, 0.559, 0.6889], ["O", "2i", 0.4468, 0.2389, 0.6551], ["O", "2i", 0.4823, 0.1552, 0.2683]]}}, "values": {"formation_energy_eV_per_atom": -2.89, "energy_above_hull_meV_per_atom": 5, "cohesive_energy_eV_per_atom": 6.03, "band_gap_eV": 3.42, "density_g_per_cm3": 4.23, "volume_Å3_per_atom": 12.34, "magnetic_order": "none", "dimensions_of_bonding": 3, "is_polar": false, "nearest_neighbours_Å": {"Ge–O": 1.74, "Ti–O": 1.85, "Zr–O": 2.03, "Ca–O": 2.28}, "neighbours": {"Ca1": "8 O at 2.28 to 2.81 Å", "Ca2": "8 O at 2.29 to 2.98 Å [2 more O at 3.54 to 3.64 Å]", "Zr": "6 O (2 at 2.03, 2 at 2.08 and 2 at 2.12 Å) [ZrO₆ octahedron, angles 86 to 94°]", "Ti1 and Ti2": "6 O at 1.85 to 2.05 Å [TiO₆ octahedron, uneven bonds, angles 86 to 95°]", "Ge1 and Ge2": "4 O at 1.74 to 1.77 Å [GeO₄ tetrahedron, angles 102 to 120°]", "O1": "1 Ge at 1.76 Å, 1 Ti at 2.00 Å (Ge–O–Ti 134°) and 2 Ca at 2.52 and 2.98 Å", "O2": "1 Ge at 1.74 Å, 1 Zr at 2.12 Å (Ge–O–Zr 127°) and 2 Ca at 2.47 and 2.81 Å", "O3": "1 Ti at 1.85 Å, 1 Zr at 2.03 Å (Ti–O–Zr 139°) and 1 Ca at 2.28 Å", "O4, O7 and O9": "1 Ge at 1.75 to 1.76 Å, 1 Ti at 2.01 to 2.05 Å (Ge–O–Ti 120 to 128°) and 2 Ca at 2.38 to 2.63 Å", "O5": "1 Ge at 1.75 Å, 1 Ti at 1.97 Å (Ge–O–Ti 141°) and 1 Ca at 2.39 Å", "O6": "1 Ge at 1.74 Å, 1 Zr at 2.08 Å (Ge–O–Zr 136°) and 1 Ca at 2.38 Å", "O8": "2 Ti at 1.88 and 1.89 Å (143° apart) and 1 Ca at 2.29 Å", "O10": "1 Ge at 1.77 Å, 1 Ti at 2.02 Å (Ge–O–Ti 133°) and 2 Ca at 2.71 and 2.75 Å"}, "shortest_distances_of_other_pairs_Å": {"Ca–Ge": 3.14, "Ti–Ge": 3.27, "Ca–Ti": 3.38, "Zr–Ge": 3.46, "Ca–Zr": 3.47, "Ti–Ti": 3.57, "Zr–Ti": 3.64, "Ca–Ca": 3.89, "Ge–Ge": 3.96}, "lowest_mixture_of_other_formulas": [{"formula": "CaTiGeO5", "space_group": "C2/c", "share_of_atoms": 0.75, "formation_energy_eV_per_atom": -2.863, "structure_is_from": "the Materials Project"}, {"formula": "CaGeO3", "space_group": "I4_1/a", "share_of_atoms": 0.156, "formation_energy_eV_per_atom": -2.536, "structure_is_from": "the Materials Project"}, {"formula": "ZrO2", "space_group": "P2_1/c", "share_of_atoms": 0.094, "formation_energy_eV_per_atom": -3.742, "structure_is_from": "the Materials Project"}], "energy_above_that_mixture_meV_per_atom": 5}, "notes_on_the_results": {"notes": ["DFT reaches this structure both by itself and after a learned potential has taken the relaxation's first steps. No distortion of lower symmetry was looked for, except any that an order of spins or orbitals brings, so the crystal may be unstable against one.", "Through its 8 O, each Ca shares edges with 3 Ca, 1 Zr, 3 Ti and 2 Ge, and corners with 1 Ti and 3 Ge. Through its 6 O, Zr shares edges with 4 Ca, and corners with 2 Ti and 4 Ge. Through its 6 O, Ti1 shares edges with 4 Ca, and corners with 2 Ti (Ti–O–Ti 143°) and 4 Ge. Through its 6 O, Ti2 shares edges with 4 Ca, and corners with 2 Ca, 1 Zr, 1 Ti (Ti–O–Ti 143°) and 4 Ge. Through its 4 O, each Ge shares edges with 2 Ca, and corners with 3 Ca, 1 Zr and 3 Ti.", "The formation energy is relative to fcc Ca, ω-Zr (lower in r²SCAN than its usual form), ω-Ti (lower in r²SCAN than its usual form), diamond Ge and O₂ molecules.", "No moments survive from a start with parallel spins.", "Whether the band gap is direct is left open, since the calculated cell is nearly 2 copies of a smaller one, whose bands it folds together."]}, "run_times": {"relaxation_and_ground_state": ["The learned potential PET-MAD, first guess at the structure, which DFT may not use (32 atoms): 20 s on 4 vCPUs (AMD EPYC).", "r²SCAN single point, 3 runs (32 atoms): from 14 s (24 k-points, spin-polarised) to 20 s (120 k-points) on 16 vCPUs (AMD EPYC), summing to 52 s.", "r²SCAN relaxation, 2 runs (32 atoms, 6 steps): 17 s (18 k-points) and 22 s (24 k-points) on 16 vCPUs (AMD EPYC).", "r²SCAN single point with band energies, 3 runs (32 atoms, 36 k-points): from 13 s (bands at 22 k-points) to 35 s (bands at 125 k-points) on 16 vCPUs (AMD EPYC), summing to 61 s.", "Together these used 42 vCPU-minutes."]}}